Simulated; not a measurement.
{"film": "amorphous In–Ga–Zn oxide (In:Ga:Zn = 1:3:2)", "defect": "none", "method": "Plane-wave PAW DFT in VASP 6.6.1, with the potentials In_d, Ga_d_GW, Zn, O and H, at 450 eV, in a periodic amorphous cell of about 72 metal atoms, made self-consistent at the one k-point (¼, ¼, ¼). Each run begins with a rough one in PBEsol, which in a charged cell gives a BRMIX warning, as it starts from neutral atoms. Every run is a single point at a structure that r²SCAN relaxed in our DFT code, in a cell that a learned potential had quenched. r²SCAN and LAK are meta-GGAs, and HSE06 is a screened hybrid. A quadrupole coupling, as NMR sees it, is C_Q = eQV_zz/h, where V_zz is the largest principal value in size of the electric field gradient at the nucleus, with the atoms at rest and no spin. η is that tensor's asymmetry, from 0 to 1, and near 1 the sign of C_Q means little. Q is 2.85783 for ²H, −25.58 for ¹⁷O, 772 for ¹¹⁵In, 107 for ⁷¹Ga and 122 for ⁶⁷Zn, in mb (Pyykkö, Mol. Phys. 116, 1328, 2018), the last good to 8%. The cores are frozen, so their polarisation is left out. Semicore r²SCAN frees the s and p shells under the metals' d shells, with their _sv_GW potentials at 520 eV. In, Ga and Zn count as bonded to O within 2.65, 2.35 and 2.5 Å, and to H within 2.45, 2.2 and 2.25, and H to O within 1.3.", "film's_making": "The film is modelled by 8 cubic, periodic and stoichiometric cells of 168 atoms, with no surface and no hydrogen of their own. A learned potential cooled each from a melt, at 10 K/ps from 1,900 to 700 K, at no pressure. r²SCAN relaxed the cells to zero pressure, though a cube keeps a shear stress of about 1 GPa, and aged them: it put a vacancy (neutral, and +2) or a proton at each O, or a hydride beside each metal atom, relaxed, undid that and relaxed again, and kept any form that was over 0.04 eV lower with no O–O or metal–metal bond. A wider search can still find lower ones. A sputtered or ALD film isn't made so, and its structure may differ.", "known_errors": "Against PySCF's r²SCAN with all electrons in 11 small molecules, the gradients at In, Ga and Zn were on average 10 to 12% too small with the usual potentials, and 2 to 4% with semicore ones, which free the next s and p shells. With either they were about 4% too small at O, and 3% too large at H. In four cells of amorphous InGaZnO₄, semicore potentials raised In's by 10%, Ga's by 9% and Zn's by 4%. No value here is corrected for that. In five defects' cells with the usual potentials, a cutoff of 600 eV or four k-points moved an element's in r²SCAN by under 1% on average. No larger cell was tried, and no second code has repeated a film.", "lab_check": "Against seven measured couplings of Zn, Ga and O in crystalline oxides and hydroxides, r²SCAN's median miss was 20%, which misses our bar of 15%, LAK's 20% and HSE06's 18%. r²SCAN's were 20 to 26% too small at three Ga, 43% at the one Zn, and up to 17% too large at three O. With semicore potentials, which we tried afterwards, its median miss was 18%. We found none at In or H, or in a film.", "series": "Quadrupole couplings: perfect cells of amorphous In–Ga–Zn oxide (In:Ga:Zn = 1:3:2)", "cell": {"name": "cell 8", "atoms": "In12 Ga36 Zn24 O96", "side_Å": 12.84, "film's_density_g/cm³": 5.48}, "¹¹⁵In": {"columns": "the atom (and its neighbours), its shortest and longest bonds in Å, C_Q in MHz in r²SCAN, LAK, HSE06 and semicore r²SCAN, and η in r²SCAN", "rows": ["0 (6 O) 2.16 2.26 -65 -64 -69 -68 0.21", "1 (6 O) 2.11 2.39 253 250 266 284 0.98", "2 (6 O) 2.10 2.38 -148 -147 -156 -163 0.25", "3 (6 O) 2.05 2.48 259 257 271 266 0.87", "4 (6 O) 2.05 2.45 254 252 269 269 0.82", "5 (6 O) 2.07 2.32 -195 -193 -208 -213 0.78", "6 (5 O) 2.04 2.18 -119 -117 -126 -145 0.82", "7 (5 O) 2.05 2.15 285 281 301 318 0.41", "8 (5 O) 2.05 2.24 227 223 241 253 0.96", "9 (5 O) 2.04 2.24 256 253 269 289 0.79", "10 (6 O) 2.10 2.52 -300 -297 -318 -321 0.57", "11 (6 O) 2.08 2.42 -109 -109 -116 -123 0.81"], "mean_size_of_C_Q_MHz": {"all": {"r²SCAN": 206, "LAK": 204, "HSE06": 217, "semicore r²SCAN": 226}, "the 4 with 5 O": {"r²SCAN": 222, "LAK": 219, "HSE06": 234, "semicore r²SCAN": 251}, "the 8 with 6 O": {"r²SCAN": 198, "LAK": 196, "HSE06": 209, "semicore r²SCAN": 213}}}, "⁷¹Ga": {"columns": "the atom (and its neighbours), its shortest and longest bonds in Å, C_Q in MHz in r²SCAN, LAK, HSE06 and semicore r²SCAN, and η in r²SCAN", "rows": ["12 (4 O) 1.80 1.91 21.3 21.4 22.3 23.4 0.46", "13 (4 O) 1.80 1.89 -16.2 -16.3 -17.0 -17.8 0.25", "14 (4 O) 1.78 1.88 -18.9 -18.9 -19.6 -20.0 0.48", "15 (4 O) 1.83 1.94 -26.6 -26.7 -27.8 -29.3 0.86", "16 (4 O) 1.82 1.89 14.9 14.9 15.3 16.5 0.64", "17 (4 O) 1.82 1.90 -17.7 -17.6 -18.5 -19.4 0.83", "18 (4 O) 1.85 1.87 -10.7 -10.9 -11.3 -11.7 0.65", "19 (4 O) 1.83 2.02 -22.3 -22.4 -23.2 -23.7 0.47", "20 (4 O) 1.79 1.86 -14.5 -14.5 -15.2 -15.6 0.35", "21 (4 O) 1.82 1.86 15.9 16.0 16.5 17.3 0.24", "22 (4 O) 1.83 1.86 10.6 10.6 11.1 11.8 0.77", "23 (4 O) 1.83 1.89 13.3 13.2 13.7 14.4 0.11", "24 (4 O) 1.79 1.90 -21.5 -21.4 -22.4 -23.4 0.84", "25 (5 O) 1.85 2.16 16.5 16.5 17.0 18.4 0.66", "26 (4 O) 1.85 1.92 -16.5 -16.7 -17.2 -18.0 0.87", "27 (4 O) 1.81 1.87 -14.5 -14.6 -15.4 -15.5 0.50", "28 (5 O) 1.89 2.08 11.0 11.1 11.3 11.8 0.88", "29 (4 O) 1.84 1.88 18.4 18.4 19.1 19.8 0.48", "30 (5 O) 1.88 2.01 24.1 24.3 24.8 26.6 0.68", "31 (4 O) 1.83 1.89 -7.7 -7.7 -8.1 -8.4 0.76", "32 (4 O) 1.83 1.88 11.3 11.3 11.7 12.0 0.88", "33 (4 O) 1.87 1.92 40.1 40.4 41.3 43.7 0.36", "34 (5 O) 1.85 1.98 6.5 6.5 6.9 6.4 0.47", "35 (5 O) 1.87 2.07 11.5 11.4 11.8 12.1 0.46", "36 (4 O) 1.83 1.85 11.3 11.3 11.7 12.7 0.15", "37 (4 O) 1.82 1.89 -21.4 -21.5 -22.4 -23.4 0.96", "38 (5 O) 1.85 2.33 10.5 10.5 10.8 11.1 0.21", "39 (4 O) 1.82 1.92 20.5 20.7 21.4 22.7 0.80", "40 (4 O) 1.84 1.91 18.3 18.2 18.9 19.7 0.28", "41 (4 O) 1.80 1.87 -14.9 -14.8 -15.6 -16.5 0.40", "42 (4 O) 1.82 1.86 -8.9 -8.8 -9.1 -9.2 0.30", "43 (4 O) 1.82 1.86 13.4 13.4 13.9 15.0 0.90", "44 (5 O) 1.87 2.02 9.8 9.6 10.2 10.6 0.73", "45 (4 O) 1.81 1.87 14.9 14.8 15.5 16.2 0.67", "46 (4 O) 1.81 1.92 13.2 13.2 13.9 14.6 0.27", "47 (4 O) 1.83 1.85 21.4 21.4 22.1 23.2 0.42"], "mean_size_of_C_Q_MHz": {"all": {"r²SCAN": 16.1, "LAK": 16.2, "HSE06": 16.8, "semicore r²SCAN": 17.6}, "the 29 with 4 O": {"r²SCAN": 16.9, "LAK": 17.0, "HSE06": 17.6, "semicore r²SCAN": 18.5}, "the 7 with 5 O": {"r²SCAN": 12.8, "LAK": 12.9, "HSE06": 13.2, "semicore r²SCAN": 13.8}}}, "⁶⁷Zn": {"columns": "the atom (and its neighbours), its shortest and longest bonds in Å, C_Q in MHz in r²SCAN, LAK, HSE06 and semicore r²SCAN, and η in r²SCAN", "rows": ["48 (4 O) 1.94 2.15 23.3 23.8 23.6 23.8 0.32", "49 (4 O) 1.93 2.03 14.4 14.6 14.5 14.7 0.46", "50 (4 O) 1.98 2.18 -14.1 -14.4 -14.7 -14.2 0.87", "51 (4 O) 1.94 2.00 6.9 7.1 7.0 7.8 0.92", "52 (4 O) 1.89 2.11 -22.7 -23.0 -23.7 -23.9 0.84", "53 (5 O) 1.96 2.20 -5.7 -5.8 -5.6 -6.0 0.86", "54 (3 O) 1.82 1.97 46.1 46.8 47.1 48.0 0.80", "55 (4 O) 1.94 2.06 -18.5 -18.7 -19.1 -19.4 0.83", "56 (5 O) 1.94 2.20 13.7 14.0 13.8 14.1 0.72", "57 (4 O) 1.94 2.14 24.6 25.0 25.2 25.8 0.62", "58 (4 O) 1.94 2.04 14.3 14.5 14.5 15.0 0.50", "59 (4 O) 1.95 2.00 -16.6 -16.9 -17.1 -17.6 0.70", "60 (4 O) 1.99 2.14 14.5 14.8 14.7 15.7 0.72", "61 (5 O) 2.03 2.19 28.1 28.8 28.2 29.6 0.30", "62 (4 O) 1.87 2.01 -25.0 -25.2 -26.3 -25.5 0.67", "63 (4 O) 1.98 2.01 -12.7 -13.0 -13.3 -14.4 0.57", "64 (4 O) 1.92 2.01 8.1 8.2 8.3 8.4 0.36", "65 (4 O) 1.91 2.17 -25.0 -25.3 -26.1 -26.0 0.53", "66 (4 O) 1.88 2.24 34.0 34.6 34.4 35.2 0.55", "67 (4 O) 1.88 2.04 -24.4 -24.6 -25.7 -25.5 0.31", "68 (4 O) 1.97 2.19 24.8 25.2 24.9 26.3 0.50", "69 (4 O) 1.94 2.03 -9.2 -9.3 -9.5 -8.9 0.77", "70 (3 O) 1.83 1.99 47.6 48.1 48.6 49.5 0.72", "71 (4 O) 1.92 2.06 -18.1 -18.4 -18.8 -19.2 0.76"], "mean_size_of_C_Q_MHz": {"all": {"r²SCAN": 20.5, "LAK": 20.8, "HSE06": 21.0, "semicore r²SCAN": 21.4}, "the 19 with 4 O": {"r²SCAN": 18.5, "LAK": 18.8, "HSE06": 19.0, "semicore r²SCAN": 19.3}, "the 3 with 5 O": {"r²SCAN": 15.8, "LAK": 16.2, "HSE06": 15.9, "semicore r²SCAN": 16.6}}}, "¹⁷O": {"columns": "the atom (and its neighbours), its shortest and longest bonds in Å, C_Q in MHz in r²SCAN, LAK, HSE06 and semicore r²SCAN, and η in r²SCAN", "rows": ["72 (Ga2Zn) 1.83 2.00 -4.24 -4.03 -4.39 -4.26 0.81", "73 (Ga2Zn) 1.81 1.94 5.66 5.26 5.88 5.67 0.67", "74 (Ga2Zn) 1.84 1.90 5.77 5.47 5.92 5.78 0.28", "75 (Ga2Zn) 1.82 1.96 5.35 4.95 5.59 5.36 0.30", "76 (Ga3) 1.84 1.96 4.09 3.80 4.26 4.10 0.64", "77 (InGaZn) 1.95 2.10 4.75 4.56 4.91 4.74 0.24", "78 (InGa2) 1.89 2.10 2.89 2.72 3.03 2.89 0.75", "79 (Ga2Zn) 1.82 2.00 5.57 5.12 5.82 5.58 0.08", "80 (InGa2Zn) 1.83 2.52 -2.21 -2.04 -2.36 -2.23 0.66", "81 (InZn2) 1.82 2.12 -2.57 -2.47 -2.61 -2.57 0.75", "82 (In2GaZn) 1.88 2.22 2.96 2.82 3.08 2.95 0.93", "83 (InGa3) 1.88 2.39 3.13 3.00 3.17 3.13 0.78", "84 (InGa2) 1.79 2.22 5.37 5.01 5.60 5.39 0.64", "85 (InZn2) 1.88 2.07 5.43 5.09 5.62 5.42 0.51", "86 (InGa2Zn) 1.85 2.42 2.96 2.76 3.10 2.97 0.88", "87 (InGaZn2) 1.81 2.48 -2.51 -2.47 -2.62 -2.52 0.60", "88 (Ga2) 1.81 1.82 -4.73 -4.47 -4.91 -4.75 0.63", "89 (In2Ga) 1.87 2.20 3.97 3.74 4.18 3.96 0.31", "90 (Ga3) 1.82 1.91 5.53 5.20 5.71 5.55 0.12", "91 (InGa2) 1.86 2.21 3.82 3.58 3.98 3.83 0.29", "92 (In2Ga2) 1.86 2.38 3.73 3.54 3.80 3.73 0.53", "93 (InGa2) 1.84 2.10 5.49 5.13 5.73 5.49 0.41", "94 (InGa2) 1.84 2.22 4.27 4.03 4.39 4.29 0.31", "95 (InGa2) 1.83 2.22 4.63 4.37 4.74 4.64 0.85", "96 (Ga3) 1.83 1.92 6.55 6.27 6.69 6.57 0.05", "97 (InZn2) 1.83 2.08 5.22 4.96 5.35 5.21 0.65", "98 (InGa2) 1.79 2.17 -5.45 -5.20 -5.59 -5.46 0.94", "99 (InZn3) 1.94 2.17 -2.66 -2.49 -2.82 -2.65 0.49", "100 (GaZn2) 1.80 1.97 4.92 4.54 5.10 4.92 0.20", "101 (InGa2) 1.83 2.12 4.93 4.56 5.17 4.94 0.31", "102 (InGaZn) 1.88 2.08 2.90 2.78 3.02 2.89 0.42", "103 (Ga2Zn) 1.84 1.99 4.06 3.79 4.21 4.08 0.73", "104 (Ga2Zn) 1.91 2.01 3.57 3.37 3.70 3.58 0.82", "105 (InGa2) 1.86 2.24 3.68 3.44 3.89 3.69 0.67", "106 (Ga2Zn) 1.84 2.10 3.40 3.29 3.51 3.42 0.49", "107 (InGaZn2) 1.86 2.26 -2.57 -2.45 -2.65 -2.57 0.63", "108 (GaZn3) 1.89 2.00 1.61 1.49 1.73 1.62 0.85", "109 (InGa2) 1.87 2.09 5.78 5.51 5.93 5.79 0.14", "110 (In2GaZn) 1.93 2.20 2.62 2.43 2.81 2.62 0.63", "111 (In2Ga) 1.85 2.16 4.88 4.53 5.13 4.87 0.40", "112 (InGaZn) 1.92 2.05 3.57 3.32 3.73 3.57 0.72", "113 (InGa2) 1.83 2.14 5.44 4.99 5.69 5.46 0.42", "114 (InGaZn) 1.83 2.20 4.87 4.68 5.00 4.87 0.78", "115 (GaZn3) 1.87 2.19 -3.08 -3.03 -3.17 -3.09 0.61", "116 (InGaZn2) 1.87 2.32 -2.10 -2.11 -2.14 -2.11 0.92", "117 (InGa2Zn) 1.86 2.45 2.04 1.89 -2.18 2.05 0.95", "118 (Ga2Zn) 1.83 1.92 5.98 5.61 6.17 5.99 0.38", "119 (GaZn2) 1.80 1.98 4.50 4.16 4.65 4.50 0.56", "120 (InGaZn) 1.85 2.05 4.97 4.55 5.19 4.97 0.57", "121 (InGaZn2) 1.89 2.26 3.31 3.13 3.41 3.31 0.75", "122 (Ga3) 1.83 1.96 -3.53 -3.28 -3.71 -3.55 0.80", "123 (InGa2) 1.82 2.15 5.12 4.75 5.38 5.13 0.30", "124 (InGa2Zn) 1.83 2.33 2.10 1.88 2.25 2.12 0.29", "125 (In2Zn2) 1.94 2.23 -1.64 -1.54 -1.74 -1.64 0.54", "126 (Ga2Zn) 1.84 1.94 5.99 5.57 6.19 6.00 0.40", "127 (In2Ga) 1.86 2.15 4.82 4.38 5.09 4.81 0.38", "128 (Ga2Zn) 1.83 1.96 5.94 5.49 6.15 5.95 0.40", "129 (Ga2Zn) 1.85 2.00 4.99 4.63 5.20 5.00 0.28", "130 (InZn2) 1.89 2.04 5.56 5.17 5.76 5.56 0.35", "131 (InGaZn) 1.82 2.08 4.36 4.01 4.61 4.36 0.29", "132 (Ga3Zn) 1.90 2.15 2.85 2.69 2.96 2.85 0.74", "133 (InGa2) 1.84 2.18 4.64 4.27 4.89 4.65 0.44", "134 (Ga2Zn) 1.83 1.92 5.47 5.06 5.67 5.48 0.50", "135 (Ga2Zn) 1.82 1.95 4.54 4.17 4.75 4.56 0.76", "136 (InGaZn2) 1.91 2.16 3.42 3.23 3.53 3.43 0.57", "137 (Ga2Zn2) 1.83 2.24 2.72 2.59 2.80 2.72 0.61", "138 (GaZn2) 1.85 1.95 4.48 4.11 4.68 4.49 0.35", "139 (InGaZn2) 1.85 2.41 -2.15 -2.02 -2.28 -2.17 0.72", "140 (Ga2Zn) 1.82 2.04 5.63 5.26 5.79 5.63 0.57", "141 (InGaZn) 1.87 2.13 4.11 3.88 4.27 4.10 0.47", "142 (Ga3) 1.85 1.89 6.03 5.66 6.25 6.05 0.23", "143 (In2Ga) 1.83 2.20 3.49 3.17 3.76 3.50 0.42", "144 (GaZn2) 1.80 1.99 3.76 3.50 3.86 3.76 0.67", "145 (InGaZn) 1.84 2.12 3.79 3.46 4.00 3.79 0.70", "146 (In2GaZn) 1.94 2.24 -2.90 -2.88 -2.87 -2.89 0.83", "147 (InGa2) 1.87 2.18 4.13 3.86 4.30 4.13 0.83", "148 (Ga2Zn) 1.84 1.98 5.65 5.18 5.89 5.65 0.59", "149 (Ga2Zn) 1.83 1.93 4.73 -4.31 4.98 -4.75 0.99", "150 (GaZn3) 1.89 2.06 -2.87 -2.76 -2.98 -2.88 0.84", "151 (Ga2Zn) 1.85 1.92 5.76 5.28 5.98 5.78 0.22", "152 (Ga2Zn2) 1.92 2.14 2.49 2.46 2.55 2.50 0.57", "153 (InGaZn2) 1.86 2.27 2.40 2.20 2.50 2.39 0.54", "154 (In2Ga) 1.78 2.13 5.76 5.39 5.97 5.77 0.42", "155 (InGaZn2) 1.95 2.13 2.61 2.55 2.62 2.61 0.86", "156 (InGa2Zn) 1.98 2.23 2.29 2.20 2.31 2.28 0.50", "157 (Ga2Zn) 1.85 1.94 2.83 2.63 3.00 2.85 0.63", "158 (Ga2Zn) 1.83 1.99 5.12 4.71 5.34 5.12 0.27", "159 (InGaZn2) 1.87 2.24 -1.39 -1.32 -1.46 -1.40 0.87", "160 (Ga2Zn) 1.85 2.19 -3.30 -3.13 -3.46 -3.32 0.88", "161 (GaZn3) 1.81 2.17 3.67 3.50 3.78 3.67 0.76", "162 (Ga2Zn) 1.85 1.93 4.79 4.42 5.03 4.81 0.38", "163 (Ga2Zn) 1.82 1.98 5.40 4.94 5.64 5.41 0.38", "164 (In2Ga) 1.87 2.23 5.73 5.37 5.99 5.73 0.15", "165 (InGa2Zn) 1.96 2.16 -3.05 -2.93 -3.13 -3.04 0.70", "166 (In2Ga) 1.84 2.25 5.16 4.79 5.42 5.17 0.37", "167 (InGaZn) 1.83 2.24 -5.19 -4.89 -5.35 -5.19 0.86"], "mean_size_of_C_Q_MHz": {"all": {"r²SCAN": 4.11, "LAK": 3.85, "HSE06": 4.27, "semicore r²SCAN": 4.12}, "the 66 with 3 metals": {"r²SCAN": 4.76, "LAK": 4.44, "HSE06": 4.95, "semicore r²SCAN": 4.76}, "the 29 with 4 metals": {"r²SCAN": 2.62, "LAK": 2.5, "HSE06": 2.72, "semicore r²SCAN": 2.63}}}, "run_times": ["r²SCAN ground state, with core levels and field gradients, in VASP (168 atoms): 898 s on 16 vCPUs (Intel Xeon).", "LAK ground state, with core levels and field gradients, in VASP (168 atoms): 727 s on 16 vCPUs (Intel Xeon).", "HSE06 ground state, with core levels and field gradients, in VASP (168 atoms): 3,066 s on 16 vCPUs (AMD EPYC).", "semicore r²SCAN ground state, with core levels and field gradients, in VASP (168 atoms): 3,533 s on 16 vCPUs (Intel Xeon)."]}